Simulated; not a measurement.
{"formula": "Ba2Pd4GaSb3", "space_group": "P-4m2", "property": "electric field gradients and quadrupole couplings", "method": {"name": "r²SCAN", "program": "our DFT code", "known_error": "In our tests on 74 crystals, 83 quadrupole couplings of various elements lay typically 10% from the measured ones, and within 25% four times in five, though small ones can be far off."}, "notes": ["The gradients are for atoms at rest. Vzz is the tensor's principal value of largest size. A coupling is the size of eQVzz/h, for the isotope's tabulated quadrupole moment Q (Stone, IAEA, INDC(NDS)-0833, 2021). A site's number counts its element's sites in the structure's order.", "Spin–orbit coupling is left out, which can move the gradients at and beside Sb. In our tests it moved some heavy elements' by next to nothing, and Bi's in Bi₂Se₃ by over half."], "caution": "Some of these results are doubtful; see the notes after them.", "values": {"sites": {"Ba": {"Vzz_1e21_V_per_m2": 1.26, "asymmetry": 0.3, "isotope": "137Ba", "quadrupole_coupling_size_MHz": 7.2, "highest_NQR_line_MHz": 3.65}, "Pd1": {"Vzz_1e21_V_per_m2": 2.61, "asymmetry": 0.0, "isotope": "105Pd", "quadrupole_coupling_size_MHz": 41.7, "highest_NQR_line_MHz": 12.5}, "Pd2": {"Vzz_1e21_V_per_m2": 1.88, "asymmetry": 0.0, "isotope": "105Pd", "quadrupole_coupling_size_MHz": 30.0, "highest_NQR_line_MHz": 8.99}, "Pd3": {"Vzz_1e21_V_per_m2": 6.05, "asymmetry": 0.25, "isotope": "105Pd", "quadrupole_coupling_size_MHz": 96.5, "highest_NQR_line_MHz": 28.6}, "Ga": {"Vzz_1e21_V_per_m2": -2.21, "asymmetry": 0.0, "isotope": "69Ga", "quadrupole_coupling_size_MHz": 9.13, "highest_NQR_line_MHz": 4.57}, "Sb1": {"Vzz_1e21_V_per_m2": -16.7, "asymmetry": 0.0, "Vzz_axis": "along c", "isotope": "121Sb", "quadrupole_coupling_size_MHz": 219, "highest_NQR_line_MHz": 65.7}, "Sb2": {"Vzz_1e21_V_per_m2": 6.23, "asymmetry": 0.58, "Vzz_axis": "along c (towards a neighbouring Pd)", "isotope": "121Sb", "quadrupole_coupling_size_MHz": 81.8, "highest_NQR_line_MHz": 23.2}}}, "structure": {"cell": {"a": 4.704, "c": 10.718}, "sites": [["Ba", "2g", 0, 0.5, 0.2499], ["Pd", "1a", 0, 0, 0], ["Pd", "1b", 0.5, 0.5, 0], ["Pd", "2g", 0, 0.5, 0.6183], ["Ga", "1c", 0.5, 0.5, 0.5], ["Sb", "1d", 0, 0, 0.5], ["Sb", "2g", 0, 0.5, 0.8745]], "relaxed_in": "r²SCAN", "starting_structure": "a calculated one from the Alexandria database"}, "ground_state": {"method": "r²SCAN", "program": "our DFT code", "energy_above_hull_meV_per_atom": 36, "magnetic_order": "none"}, "notes_on_the_results": {"notes": ["By Löwdin's projections, Sb1's p orbital along the axis of Vzz holds 1.24 electrons, and the two across it 1.07 each on average; Sb2's p orbital along the axis of Vzz holds 1.13 electrons, and the two across it 1.19 each on average. These counts move charge from anions to cations, so they compare only between sites with like neighbours, and to about 0.03 electron. In our tests an imbalance of under 0.2 electron followed the gradient poorly.", "The gradient at Pd1, Pd2 and Pd3 is what is left of large parts that cancel. In our repeats of gradients over 0.3 × 10²¹ V/m² that passed our other checks, our DFT code's and VASP's sizes differed by over a quarter at 3 of 36 sites of Pd and 12 of 55 of Pt.", "At Ba, Pd1, Pd2, Pd3 and Ga, a coarser mesh of k-points may change the gradient by up to a quarter, or by 0.04 × 10²¹ V/m² where it is small."]}, "run_times": {"this_property": ["Our DFT code, r²SCAN single point with electric field gradients (10 atoms, 1,620 k-points): 29 s on 16 vCPUs (AMD EPYC).", "Our DFT code, r²SCAN single point with electric field gradients (10 atoms, 768 k-points): 76 s on 4 vCPUs (AMD EPYC).", "Our DFT code, r²SCAN single point (10 atoms, 384 k-points): 54 s on 4 vCPUs (AMD EPYC).", "Together these used 16 vCPU-minutes."]}}